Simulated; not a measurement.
{"formula": "Rb2AcSbTe4", "space_group": "P2/m", "property": "spin–orbit splittings at the band edges", "method": {"name": "r²SCAN with spin–orbit coupling", "program": "dft", "known_error": "In our tests on 11 semiconductors with no atom heavier than tellurium, r²SCAN's split-off energies were typically 5% under the measured ones (in Carrier and Wei, arXiv:cond-mat/0403409), while its gaps are usually too narrow, and its spin splittings have had only one test against measurement (Sakano et al., arXiv:1205.3005)."}, "notes": ["The bands, and so the gap, were made self-consistent with spin–orbit coupling, with no atom moved.", "The crystal has an inversion, which with time reversal keeps every level twofold, so no band's spins are split.", "Coordinates of k are in the reciprocal axes of the conventional cell.", "The remaining notes are on the crystal's structure and ground state.", "The gap in r²SCAN+rVV10 is typically 20 to 30% too narrow, by our tests.", "With spin–orbit coupling a gap in r²SCAN+rVV10 is usually too narrow, so it needn't be nearer the real one than the gap without."], "structure": {"cell": {"a": 8.13, "b": 4.673, "c": 8.874, "beta": 107.66}, "sites": [["Rb", "1a", 0, 0, 0], ["Rb", "1e", 0.5, 0.5, 0], ["Ac", "1f", 0, 0.5, 0.5], ["Sb", "1g", 0.5, 0, 0.5], ["Te", "2m", 0.2547, 0, 0.7124], ["Te", "2n", 0.2819, 0.5, 0.2967]], "relaxed_in": "r²SCAN+rVV10", "starting_structure": "a calculated one from the Alexandria database"}, "values": {"r²SCAN_gap_without_the_coupling_eV": 1.45, "r²SCAN_gap_with_the_coupling_eV": 1.23, "valence_top_at": "Γ", "conduction_bottom_at": "zone-boundary point k = (0.5, 0, 0)", "valence_spin_splitting_meV": 0, "valence_spin_splitting_coefficient_α_eV_Å": 0, "conduction_spin_splitting_meV": 0, "conduction_spin_splitting_coefficient_α_eV_Å": 0}, "ground_state": {"method": "r²SCAN+rVV10", "program": "dft", "energy_above_hull_meV_per_atom": 29, "magnetic_order": "none"}, "notes_on_the_results": {"notes": ["Without the coupling, the valence edge at the zone-boundary point k = (0, 0.5, 0) has three levels within 629 meV. With it, the second pair of levels there lies 455 meV lower than the first, and the third 827 meV lower. The closest fit to one threefold level has a split-off energy of 438 meV. That doesn't count as a value, since levels so far apart may be unrelated, and fit by chance.", "Without the coupling, the conduction edge isn't a threefold level that lies clear of the other bands, so it gets no split-off energy."]}, "run_times": {"this_property": ["r²SCAN single point, 2 runs (8 atoms): 17 s (32 k-points) and 44 s (120 k-points) on 4 vCPUs (Intel Xeon).", "r²SCAN single point with band energies (8 atoms, 32 k-points, bands at 90 k-points): 15 s on 16 vCPUs (Intel Xeon).", "r²SCAN single point with band energies (8 atoms, 32 k-points, bands at 61 k-points): 50 s on 4 vCPUs (Intel Xeon).", "r²SCAN+SOC single point with band energies (8 atoms, 32 k-points, with a search for the band edges over many further k-points): 7.1 min on 16 vCPUs (Intel Xeon).", "Together these used 2.1 vCPU-hours."]}}